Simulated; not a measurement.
{"material": "amorphous SiTiO₄ on monolayer WS₂", "family": "amorphous insulators on monolayer channels", "design": {"channel": "WS2", "host": "Si", "guest": "Ti", "share": 0.5, "nitrogen": 0}, "what": "one periodic stack of amorphous SiTiO₄ and monolayer WS₂, with two interfaces", "formula": "Ti20W12H8O84S24Si20", "method": "A stack is periodic, with one perfect trigonal prismatic sheet of 12 formula units between the two faces of a film of the insulator. The film was melted and quenched alone by the learned potential PET-MAD, with every mass set to 25 u, and four hydrogens on each face, which extra anions balance (two H₂O in an oxide). Restraints kept it within 21 Å, the anions apart, and each hydrogen on an anion near its face. That potential, with D3's dispersion, laid the sheet on the film and set the stack's height. Then r²SCAN+rVV10 relaxed its atoms for up to about eight steps at Γ, and r²SCAN at one other k-point lined up the sheet and the film's middle by the potentials at their atoms. The insulator's edges are medians over 6 cells of the glass alone, which PET-MAD quenched and r²SCAN relaxed. They are from PBE0 with 1/ε∞ of exact exchange, in one snapshot of PET-MAD's zero-point and 300 K vibrations. The sheet is cut from the 2H crystal, as r²SCAN+rVV10 relaxes that. Its edges are the free sheet's in HSE06, each moved as spin–orbit coupling moves r²SCAN's. The code is our DFT code, but for the crystal, the spin–orbit shifts and the glass's ε∞, which are VASP's.", "check_against_measurements": {"summary": "This method failed its check, against 20 barriers for holes by photoemission on MoS₂ and WS₂ of one or more layers. A change of insulator was 1.31 eV off (root mean square), where 0.5 was allowed and predicting no change gives 1.28. The values were 1.0 eV off, and the worst, one each of TiO₂ and ZnO, 2.5 eV. Three changes of channel on silica were 0.95 eV off, against 0.57. Six conduction edges by internal photoemission were from 0.4 eV too low to 1.4 eV too high. These figures are from before hydrogen was tethered to the anions in the melt. The channel's gap, which the barrier for electrons subtracts, is unchecked, as are the density, the permittivity and the bonds.", "properties": {}}, "caveats": ["The barriers rest on the dipoles of the film's faces, which the potential and the assumed amount of hydrogen set, and the standard errors leave that out. The potential feels no long-range field, and nothing keeps a film unpolarised. So a stack's barriers are for the film's middle, between faces whose own can differ by 2 eV. An insulator that is grown on a sheet may meet it quite differently, and its screening of the sheet's gap isn't included.", "A stack has a gap if r²SCAN gives it over 0.3 eV at its one k-point. The others are averaged in, and the mean is unsound if they are the majority.", "By our own rule, a cell is partly crystallised if its cations' strongest Bragg peak is over half a perfect crystal's. Glassy ones have 0.15 to 0.4 of it, and some lie between.", "The hybrid's gaps of these glasses can miss those of real films by about 2 eV either way. Silica's is 9.9 eV against a measured 8.9 (Afanas'ev and Stesmans, 2000).", "The quick quench leaves defects in some films, such as molecules of water, or silicon with under four anions."], "against_photoemission": "This very pair wasn't compared. In the check's SiO₂ on monolayer WS₂, the barrier for holes is 0.97 eV above one group's measured value. In the check's SiO₂ on multilayer WS₂, the insulator's conduction edge over the channel's valence edge is 0.59 eV above one group's measured value, and the barrier for holes is 0.85 eV above one group's measured value. This design may miss by another amount.", "this_stack": {"electron_barrier_ev": 1.123, "hole_barrier_ev": 3.362, "r2scan_gap_at_one_k_point_ev": 1.955}, "mean_of_all_stacks": {"electron_barrier_ev": 0.692, "hole_barrier_ev": 3.798, "percent_with_a_gap": 100.0}, "partly_crystallised": false, "strongest_bragg_peak_of_the_cations": 0.25, "closest_pair_across_without_hydrogen": {"atoms": "S–O", "angstrom": 3.03}, "hydrogens_on_no_anion": 0, "oxygens_with_two_or_more_hydrogens": 1, "silicons_with_under_four_anions": 0, "quench_ps": 14.4, "structure_from_learned_potential": {"lattice_angstrom": [[10.97, 0.0, 0.0], [-5.485, 9.5, 0.0], [0.0, 0.0, 26.921]], "sites_fractional": [["W", 0.1654, 0.6795, 0.0581], ["S", 0.8313, 0.3459, 0.0006], ["S", 0.8321, 0.3469, 0.1166], ["W", 0.3321, 0.0134, 0.0585], ["S", 0.9984, 0.6796, 0.0007], ["S", 0.9986, 0.6799, 0.1164], ["W", 0.1646, 0.1791, 0.0581], ["S", 0.8332, 0.8468, 0.9999], ["S", 0.8315, 0.8459, 0.1159], ["W", 0.3314, 0.513, 0.0576], ["S", 0.9985, 0.1796, 0.0001], ["S", 0.9985, 0.1798, 0.1162], ["W", 0.4988, 0.8466, 0.0579], ["S", 0.1648, 0.5129, 0.9997], ["S", 0.1656, 0.5133, 0.1158], ["W", 0.4991, 0.3469, 0.0583], ["S", 0.1657, 0.013, 0.0004], ["S", 0.1653, 0.0131, 0.1163], ["W", 0.6657, 0.6799, 0.0575], ["S", 0.332, 0.346, 0.0], ["S", 0.3315, 0.3464, 0.1156], ["W", 0.832, 0.013, 0.0581], ["S", 0.4986, 0.6795, 0.9996], ["S", 0.4987, 0.6796, 0.1153], ["W", 0.6654, 0.1798, 0.0587], ["S", 0.332, 0.8472, 0.0001], ["S", 0.3324, 0.8464, 0.1161], ["W", 0.832, 0.5129, 0.0584], ["S", 0.4993, 0.1808, 0.0013], ["S", 0.4988, 0.1802, 0.1167], ["W", 0.9989, 0.8466, 0.0583], ["S", 0.6661, 0.5126, 0.9998], ["S", 0.6651, 0.5144, 0.1155], ["W", 0.9987, 0.3463, 0.0582], ["S", 0.6654, 0.0141, 0.0001], ["S", 0.6651, 0.0126, 0.1162], ["O", 0.9372, 0.3123, 0.7787], ["O", 0.9524, 0.3851, 0.6111], ["O", 0.3779, 0.6768, 0.6556], ["O", 0.0197, 0.8618, 0.802], ["O", 0.621, 0.3414, 0.5513], ["O", 0.9645, 0.5075, 0.3738], ["Ti", 0.1874, 0.3304, 0.3682], ["Ti", 0.5463, 0.6644, 0.7764], ["Si", 0.2122, 0.1171, 0.3961], ["Ti", 0.8231, 0.3597, 0.7455], ["Ti", 0.6164, 0.4095, 0.2968], ["O", 0.409, 0.0877, 0.5575], ["O", 0.1698, 0.8165, 0.5359], ["Si", 0.0158, 0.2836, 0.6204], ["O", 0.9237, 0.0489, 0.7524], ["O", 0.6035, 0.926, 0.6703], ["Ti", 0.6761, 0.8257, 0.4232], ["O", 0.3234, 0.5044, 0.213], ["O", 0.3554, 0.2271, 0.8699], ["O", 0.7811, 0.5716, 0.6491], ["O", 0.1776, 0.3515, 0.5997], ["Ti", 0.655, 0.126, 0.3102], ["O", 0.7082, 0.5189, 0.2256], ["Si", 0.5801, 0.1814, 0.5608], ["Ti", 0.4557, 0.3814, 0.8306], ["Ti", 0.1167, 0.4013, 0.7966], ["O", 0.5525, 0.8082, 0.5782], ["Ti", 0.6373, 0.8133, 0.2916], ["Si", 0.2927, 0.7227, 0.7675], ["O", 0.0449, 0.3305, 0.3987], ["O", 0.6467, 0.7353, 0.2309], ["O", 0.1535, 0.0957, 0.7106], ["O", 0.8095, 0.2333, 0.3462], ["Ti", 0.55, 0.0587, 0.6689], ["O", 0.6554, 0.2626, 0.8061], ["O", 0.6612, 0.6341, 0.3984], ["Si", 0.0634, 0.1711, 0.7255], ["O", 0.7913, 0.8287, 0.3182], ["O", 0.6281, 0.2567, 0.2773], ["Si", 0.0183, 0.6973, 0.5126], ["O", 0.1228, 0.6709, 0.6368], ["O", 0.6951, 0.9983, 0.4307], ["O", 0.4276, 0.6411, 0.2951], ["O", 0.6498, 0.1826, 0.7199], ["O", 0.1766, 0.9626, 0.636], ["O", 0.8575, 0.8825, 0.5748], ["O", 0.635, 0.4635, 0.8536], ["O", 0.5436, 0.7866, 0.3666], ["Si", 0.9651, 0.0419, 0.5568], ["O", 0.423, 0.525, 0.8201], ["O", 0.374, 0.8964, 0.6293], ["O", 0.3778, 0.5141, 0.3839], ["O", 0.5499, 0.4246, 0.4706], ["O", 0.9228, 0.144, 0.5862], ["O", 0.2769, 0.7965, 0.7174], ["Si", 0.5413, 0.7814, 0.6377], ["O", 0.3778, 0.3459, 0.5462], ["O", 0.2167, 0.9493, 0.886], ["Si", 0.5424, 0.422, 0.5303], ["O", 0.0216, 0.2362, 0.6782], ["O", 0.2854, 0.85, 0.4116], ["O", 0.4965, 0.1038, 0.8985], ["Si", 0.3963, 0.0019, 0.3916], ["O", 0.1097, 0.1393, 0.3586], ["O", 0.9337, 0.5961, 0.5591], ["O", 0.6671, 0.9845, 0.2765], ["Si", 0.2631, 0.0988, 0.6711], ["O", 0.598, 0.5921, 0.7239], ["O", 0.8296, 0.4053, 0.8832], ["Ti", 0.1054, 0.8024, 0.8449], ["O", 0.4669, 0.4251, 0.2728], ["O", 0.9467, 0.0321, 0.4967], ["Ti", 0.6778, 0.7601, 0.5523], ["O", 0.9861, 0.6805, 0.8884], ["Ti", 0.5054, 0.4465, 0.4084], ["O", 0.3976, 0.0965, 0.6979], ["Si", 0.9076, 0.3482, 0.3887], ["O", 0.2169, 0.3855, 0.3024], ["O", 0.866, 0.8803, 0.4152], ["O", 0.0118, 0.7649, 0.3744], ["O", 0.1099, 0.418, 0.8646], ["O", 0.5028, 0.0166, 0.3466], ["O", 0.3112, 0.0731, 0.3675], ["O", 0.8104, 0.3027, 0.4384], ["O", 0.6419, 0.7718, 0.4863], ["O", 0.9049, 0.4559, 0.6942], ["O", 0.1357, 0.014, 0.4426], ["O", 0.7754, 0.5683, 0.3181], ["Si", 0.361, 0.0817, 0.8667], ["O", 0.0537, 0.6334, 0.4642], ["Ti", 0.8851, 0.8722, 0.7672], ["Ti", 0.8321, 0.7162, 0.3594], ["O", 0.7165, 0.782, 0.8008], ["O", 0.6237, 0.5774, 0.5535], ["Ti", 0.6688, 0.1332, 0.457], ["O", 0.2258, 0.7539, 0.8155], ["O", 0.3804, 0.05, 0.8081], ["O", 0.2043, 0.5548, 0.7583], ["O", 0.6571, 0.127, 0.5242], ["O", 0.9444, 0.7869, 0.4921], ["O", 0.3035, 0.2828, 0.4142], ["O", 0.8549, 0.7864, 0.7082], ["O", 0.1358, 0.1083, 0.5656], ["O", 0.4587, 0.3142, 0.7694], ["Ti", 0.4967, 0.1748, 0.7632], ["Si", 0.2563, 0.2643, 0.5862], ["Si", 0.277, 0.747, 0.6606], ["O", 0.5526, 0.3638, 0.3617], ["O", 0.6437, 0.7138, 0.6415], ["Ti", 0.1105, 0.6814, 0.3987], ["Ti", 0.9329, 0.5399, 0.6258], ["O", 0.2407, 0.6406, 0.3609], ["O", 0.3242, 0.2384, 0.6364], ["Si", 0.9757, 0.9274, 0.4619], ["Si", 0.3879, 0.6511, 0.3555], ["Si", 0.3553, 0.4793, 0.2696], ["O", 0.458, 0.7675, 0.7713], ["Ti", 0.264, 0.9349, 0.5838], ["O", 0.4994, 0.1019, 0.436], ["O", 0.8452, 0.5062, 0.7894], ["Si", 0.7442, 0.4146, 0.8347], ["O", 0.6248, 0.1672, 0.6174], ["Si", 0.7219, 0.6568, 0.6798], ["O", 0.1645, 0.2829, 0.7674], ["H", 0.8091, 0.5612, 0.2276], ["H", 0.3141, 0.4359, 0.1884], ["H", 0.5757, 0.7147, 0.2059], ["H", 0.6907, 0.5992, 0.2253], ["H", 0.1841, 0.4798, 0.8867], ["H", 0.9307, 0.5783, 0.8932], ["H", 0.9055, 0.3858, 0.8769], ["H", 0.501, 0.0216, 0.9076]]}, "structure_after_r2scan": {"lattice_angstrom": [[10.97, 0.0, 0.0], [-5.485, 9.5, 0.0], [0.0, 0.0, 26.921]], "sites_fractional": [["W", 0.126, 0.7286, 0.0549], ["S", 0.7922, 0.396, 0.9967], ["S", 0.7932, 0.3952, 0.1129], ["W", 0.293, 0.0622, 0.0544], ["S", 0.9593, 0.7289, 0.9968], ["S", 0.9594, 0.7288, 0.1134], ["W", 0.1249, 0.2272, 0.0536], ["S", 0.7934, 0.8955, 0.9962], ["S", 0.7926, 0.8953, 0.1129], ["W", 0.2927, 0.5625, 0.0541], ["S", 0.9583, 0.2283, 0.9957], ["S", 0.9601, 0.2288, 0.1125], ["W", 0.4598, 0.8955, 0.0548], ["S", 0.1257, 0.5625, 0.996], ["S", 0.1263, 0.5615, 0.1128], ["W", 0.4602, 0.3954, 0.0541], ["S", 0.1258, 0.0605, 0.9957], ["S", 0.1264, 0.0627, 0.1126], ["W", 0.6262, 0.7289, 0.0543], ["S", 0.2929, 0.3954, 0.9955], ["S", 0.2915, 0.3934, 0.1109], ["W", 0.793, 0.0621, 0.0546], ["S", 0.4598, 0.7295, 0.996], ["S", 0.4594, 0.7281, 0.1127], ["W", 0.626, 0.2287, 0.0547], ["S", 0.293, 0.8946, 0.9967], ["S", 0.2929, 0.8957, 0.113], ["W", 0.7927, 0.5624, 0.055], ["S", 0.4598, 0.2291, 0.9963], ["S", 0.4596, 0.2291, 0.1129], ["W", 0.9596, 0.8953, 0.0548], ["S", 0.6271, 0.5626, 0.996], ["S", 0.6249, 0.5622, 0.1127], ["W", 0.9595, 0.3954, 0.0544], ["S", 0.6267, 0.062, 0.9967], ["S", 0.6266, 0.0622, 0.1131], ["O", 0.9477, 0.2954, 0.7784], ["O", 0.9675, 0.3732, 0.6131], ["O", 0.389, 0.6617, 0.6573], ["O", 0.0325, 0.8409, 0.8007], ["O", 0.6309, 0.3258, 0.5508], ["O", 0.9715, 0.4978, 0.3739], ["Ti", 0.1971, 0.3201, 0.3684], ["Ti", 0.5617, 0.6526, 0.7769], ["Si", 0.2228, 0.1068, 0.3975], ["Ti", 0.8332, 0.3439, 0.7454], ["Ti", 0.6243, 0.3989, 0.2962], ["O", 0.4206, 0.0705, 0.5586], ["O", 0.184, 0.799, 0.5366], ["Si", 0.0296, 0.2701, 0.6219], ["O", 0.9385, 0.0355, 0.7543], ["O", 0.6146, 0.9113, 0.6718], ["Ti", 0.6879, 0.8154, 0.4242], ["O", 0.3386, 0.5108, 0.2154], ["O", 0.3481, 0.2148, 0.869], ["O", 0.7919, 0.5558, 0.6499], ["O", 0.1908, 0.3368, 0.6011], ["Ti", 0.663, 0.1157, 0.311], ["O", 0.7095, 0.4997, 0.2232], ["Si", 0.5915, 0.1665, 0.5615], ["Ti", 0.4723, 0.3689, 0.8336], ["Ti", 0.1254, 0.3828, 0.7982], ["O", 0.5614, 0.7929, 0.5795], ["Ti", 0.6473, 0.8042, 0.293], ["Si", 0.3062, 0.7088, 0.7697], ["O", 0.0557, 0.3231, 0.3992], ["O", 0.6544, 0.7228, 0.2332], ["O", 0.1666, 0.0816, 0.7115], ["O", 0.8186, 0.2239, 0.3469], ["Ti", 0.5616, 0.0447, 0.6699], ["O", 0.6651, 0.2307, 0.8095], ["O", 0.6711, 0.6235, 0.3981], ["Si", 0.0771, 0.1572, 0.7267], ["O", 0.8006, 0.8218, 0.3214], ["O", 0.6338, 0.2439, 0.2778], ["Si", 0.0302, 0.6841, 0.5136], ["O", 0.1358, 0.6586, 0.6378], ["O", 0.7112, 0.99, 0.4313], ["O", 0.4398, 0.6328, 0.2979], ["O", 0.6612, 0.1695, 0.7206], ["O", 0.1895, 0.947, 0.6371], ["O", 0.8661, 0.8678, 0.5762], ["O", 0.6465, 0.4314, 0.8592], ["O", 0.5524, 0.7769, 0.3695], ["Si", 0.9744, 0.0272, 0.5587], ["O", 0.4472, 0.5162, 0.8219], ["O", 0.3868, 0.8826, 0.6313], ["O", 0.3865, 0.5032, 0.3851], ["O", 0.5612, 0.4136, 0.4707], ["O", 0.934, 0.1303, 0.5882], ["O", 0.2877, 0.7809, 0.7193], ["Si", 0.5523, 0.7665, 0.639], ["O", 0.3871, 0.3276, 0.5463], ["O", 0.2152, 0.9385, 0.8869], ["Si", 0.5519, 0.4071, 0.5304], ["O", 0.0351, 0.2232, 0.6798], ["O", 0.2942, 0.8394, 0.4137], ["O", 0.4953, 0.101, 0.9014], ["Si", 0.4071, 0.9916, 0.394], ["O", 0.1201, 0.1285, 0.3599], ["O", 0.9455, 0.5827, 0.5602], ["O", 0.674, 0.974, 0.2774], ["Si", 0.276, 0.0837, 0.6721], ["O", 0.6097, 0.5771, 0.7243], ["O", 0.8487, 0.3767, 0.8832], ["Ti", 0.1169, 0.7866, 0.8463], ["O", 0.4738, 0.4148, 0.2738], ["O", 0.9564, 0.0203, 0.4985], ["Ti", 0.6864, 0.7451, 0.5532], ["O", 0.9972, 0.6562, 0.8874], ["Ti", 0.5156, 0.4358, 0.4083], ["O", 0.4095, 0.081, 0.6994], ["Si", 0.917, 0.3391, 0.3893], ["O", 0.2261, 0.377, 0.3029], ["O", 0.8771, 0.8673, 0.4175], ["O", 0.0229, 0.7566, 0.3751], ["O", 0.1122, 0.3924, 0.866], ["O", 0.5148, 0.0065, 0.3494], ["O", 0.3227, 0.063, 0.3694], ["O", 0.8208, 0.2932, 0.4394], ["O", 0.6524, 0.7591, 0.4871], ["O", 0.9194, 0.446, 0.6956], ["O", 0.1468, 0.0051, 0.4443], ["O", 0.783, 0.5602, 0.3166], ["Si", 0.3592, 0.0718, 0.8682], ["O", 0.0608, 0.6188, 0.4647], ["Ti", 0.8993, 0.8571, 0.7673], ["Ti", 0.8414, 0.7045, 0.3594], ["O", 0.7324, 0.7682, 0.8013], ["O", 0.6308, 0.5614, 0.5548], ["Ti", 0.6814, 0.1224, 0.4582], ["O", 0.2433, 0.7448, 0.8178], ["O", 0.3848, 0.0379, 0.8104], ["O", 0.2167, 0.5406, 0.7617], ["O", 0.6705, 0.1121, 0.5257], ["O", 0.9594, 0.7778, 0.4948], ["O", 0.314, 0.273, 0.4147], ["O", 0.867, 0.774, 0.7075], ["O", 0.1449, 0.0918, 0.5674], ["O", 0.4835, 0.3049, 0.7722], ["Ti", 0.5087, 0.158, 0.7658], ["Si", 0.2676, 0.2477, 0.5872], ["Si", 0.2889, 0.7326, 0.6625], ["O", 0.564, 0.3538, 0.362], ["O", 0.6546, 0.6991, 0.6423], ["Ti", 0.1191, 0.6711, 0.3993], ["Ti", 0.9452, 0.5265, 0.6266], ["O", 0.2497, 0.6309, 0.3619], ["O", 0.3377, 0.2227, 0.637], ["Si", 0.9873, 0.9163, 0.4638], ["Si", 0.3975, 0.6419, 0.3577], ["Si", 0.3658, 0.4734, 0.2706], ["O", 0.4722, 0.7556, 0.7724], ["Ti", 0.2756, 0.9174, 0.5849], ["O", 0.51, 0.0901, 0.4388], ["O", 0.8446, 0.4798, 0.7908], ["Si", 0.7542, 0.3833, 0.8377], ["O", 0.6361, 0.1558, 0.6186], ["Si", 0.7331, 0.6419, 0.6803], ["O", 0.1797, 0.2708, 0.7681], ["H", 0.8102, 0.5384, 0.222], ["H", 0.3059, 0.4412, 0.1891], ["H", 0.5831, 0.7048, 0.2085], ["H", 0.6955, 0.582, 0.2231], ["H", 0.1766, 0.4233, 0.8936], ["H", 0.9501, 0.5546, 0.8931], ["H", 0.9278, 0.3617, 0.8765], ["H", 0.5474, 0.0565, 0.8909]]}, "definitions": "The barrier for holes is the channel's valence edge less the insulator's, and that for electrons is the insulator's conduction edge less the channel's. By our own rule, the glass's valence edge passes over one filled level for every 20 anions, which in oxides usually puts it 0.2 to 0.7 eV under the highest, and with nitrogen can put it further. Its conduction edge passes over up to as many empty levels that are spread over fewer than ten atoms.", "run_times": ["r²SCAN and HSE06 on the channel in our DFT code, 2 runs (3 to 12 atoms): 22 to 28 s each on 16 vCPUs (AMD EPYC, Intel Xeon).", "melt, quench and vibrations of the glass with PET-MAD, 6 runs (108 atoms): 1,523 to 1,794 s each on 4 vCPUs (AMD EPYC).", "r²SCAN relaxation of the glass in our DFT code, 6 runs (108 atoms): 120 to 545 s each on 16 vCPUs (AMD EPYC, Intel Xeon).", "levels of the glass in our DFT code, once with HSE06 and twice with dielectric-dependent PBE0, 6 runs (108 atoms): 301 to 599 s each on 16 vCPUs (AMD EPYC, Intel Xeon).", "melt and quench of the film with PET-MAD, 16 runs (132 atoms): 2,053 to 3,005 s each on 4 vCPUs (AMD EPYC).", "relaxation of the sheet on the film with PET-MAD and D3, 16 runs (168 atoms): 246 to 609 s each on 4 vCPUs (AMD EPYC, Intel Xeon).", "r²SCAN+rVV10 relaxation of the stack in our DFT code, 16 runs (168 atoms): 70 to 184 s each on 16 vCPUs (AMD EPYC, Intel Xeon)."]}